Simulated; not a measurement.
{"formula": "La3Mg5", "space_group": "Im-3m", "property": "plasma frequency and Fermi velocity", "method": {"name": "r²SCAN", "program": "The DFT code and BoltzTraP2 26.3.1", "known_error": "In our tests on 28 metals, its plasma frequencies missed the measured ones by 13% in the median and were mostly too high, most of all in the magnets Fe and FeSn, at 1.7 and 2.6 times the measured."}, "notes": ["BoltzTraP2 interpolated the bands from 47 irreducible k-points. The sums over the Fermi surface are at 300 K, without spin–orbit coupling. The plasma frequency is Drude's, unscreened. All electrons are taken to have one mean free path λ, which isn't calculated. Correlations that make electrons heavier are left out."], "caution": "The crystal's structure or ground state is in some doubt; see the notes after the results.", "values": {"plasma_frequency_eV": 2.66, "rms_fermi_velocity_1e5_m_per_s": 3.11, "resistivity_times_mean_free_path_1e-16_ohm_m2": 23.2}, "structure": {"cell": {"a": 7.83}, "sites": [["La", "6b", 0, 0.5, 0.5], ["Mg", "2a", 0, 0, 0], ["Mg", "8c", 0.25, 0.25, 0.25]], "relaxed_in": "r²SCAN", "starting_structure": "a calculated one from the Alexandria database"}, "ground_state": {"method": "r²SCAN", "program": "dft", "energy_above_hull_meV_per_atom": 94, "magnetic_order": "none"}, "notes_on_the_results": {"notes": ["On their own k-mesh, these sums have 0.84 states per eV and atom at the Fermi level.", "The remaining notes are on the crystal's structure and ground state.", "Another structure of this formula, one from Alexandria in space group Cmmm, lies 28 meV per atom below the crystal."]}, "run_times": {"this_property": ["r²SCAN single point with band energies, 2 runs (8 atoms, 6×6×6 k-mesh): 16 s (bands at 20 k-points) and 21 s (bands at 47 k-points) on 4 vCPUs (Intel Xeon).", "r²SCAN single point with band energies (8 atoms, 6×6×6 k-mesh, bands at 320 k-points): 12 s on 16 vCPUs (Intel Xeon).", "BoltzTraP2, band interpolation and Boltzmann transport, 2 runs (8 atoms, 8 bands): 3 s (20 irreducible k-points) and 3 s (47 irreducible k-points) on 4 vCPUs (AMD EPYC).", "Together these used 6.1 vCPU-minutes."]}}